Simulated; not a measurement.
{"formula": "LaCuMnSe3", "space_group": "P2_1/m", "property": "magnetic ground state among collinear orders", "method": {"name": "r²SCAN", "program": "dft", "known_error": "On insulators without a U in our tests, it told rightly whether a magnet has a net moment or is an antiferromagnet in 124 of 135, missed measured ordered moments by 0.4 μB on average, and gave an order to 9 of 22 that really have none. Its competing phases and elements may have used one too. Put on one zero, their energies agreed within 0.13 meV per atom in nine of ten, but about one magnetic run in fifty ended in another state."}, "notes": ["The moments are spins alone, and a site's is that within a sphere whose radius is about 0.4 of its atom's shortest bond."], "caution": "Some of these results are doubtful; see the notes after them.", "structure": {"cell": {"a": 7.999, "b": 4.011, "c": 8.756, "beta": 103.53}, "sites": [["La", "2e", 0.1911, 0.25, 0.244], ["Cu", "2e", 0.0772, 0.25, 0.5791], ["Mn", "2e", 0.6646, 0.25, 0.1546], ["Se", "2e", 0.1014, 0.25, 0.8641], ["Se", "2e", 0.5657, 0.25, 0.8433], ["Se", "2e", 0.7589, 0.25, 0.4765]], "relaxed_in": "r²SCAN", "starting_structure": "a calculated one from the Alexandria database"}, "values": {"magnetic_order": "antiferromagnetic", "kind_of_order_is_decided_in_this_method": true, "net_moment_μB_per_formula_unit": 0.0, "site_moments_μB": {"Mn": [4.4, -4.4]}, "list_of_orders": [{"order": "the ground state's order (spins opposed in half of the Mn–Mn pairs at 3.87 Å, half at 6.86 Å and half at 7.36 Å)", "energy_meV_per_magnetic_atom": -6.8}, {"order": "spins opposed in all of the Mn–Mn pairs at 3.87 Å, all at 6.86 Å and all at 7.36 Å", "energy_meV_per_magnetic_atom": -5.2}, {"order": "spins opposed in all of the Mn–Mn pairs at 3.87 Å, half at 6.86 Å and all at 7.36 Å", "energy_meV_per_magnetic_atom": -5.1}, {"order": "spins opposed in none of the Mn–Mn pairs at 3.87 Å, half at 6.86 Å and none at 7.36 Å", "energy_meV_per_magnetic_atom": -4.4}, {"order": "parallel spins", "energy_meV_per_magnetic_atom": 0}]}, "ground_state": {"method": "r²SCAN", "program": "dft", "energy_above_hull_meV_per_atom": 24}, "notes_on_the_results": {"notes": ["By their coarse meshes of k-points, the list's energies can be several meV off.", "Spins are opposed in half of the Mn–Mn pairs at 3.87 Å and in all at 4.01 Å. The spins form alternating (012) layers, 2.9 Å apart.", "This is the lowest state found from nine collinear starts. The list's distances and energies, per Mn, are from rougher runs with fewer k-points, on the structure relaxed from parallel spins. With the full k-points, and relaxed only where that promised a gain, this state lies 6.8 meV per Mn below parallel spins. Relaxing this order promised next to no gain, so its structure is the one to which the parallel start relaxed. The list leaves out further states, from −4.3 up.", "Without a U, the gap in r²SCAN of a compound with moments on an open d shell can be several times too narrow."]}}